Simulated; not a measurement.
{"formula": "Ag4FeF8", "space_group": "C2/m", "property": "plasma frequency and Fermi velocity", "method": {"name": "r²SCAN+U (U = 2.5 eV on Fe)", "program": "The DFT code and BoltzTraP2 26.3.1", "known_error": "In our tests on 28 metals, its plasma frequencies missed the measured ones by 13% in the median and were mostly too high, most of all in the magnets Fe and FeSn, at 1.7 and 2.6 times the measured."}, "notes": ["BoltzTraP2 interpolated the bands from 744 irreducible k-points. The sums over the Fermi surface are at 300 K, without spin–orbit coupling. The plasma frequency is Drude's, unscreened. All electrons are taken to have one mean free path λ, which isn't calculated. Correlations that make electrons heavier are left out.", "These figures depend on the U, and this method can leave a real Mott insulator metallic.", "These are the figures of the magnetic order that is given, and can change much with that order.", "The remaining notes are on the crystal's structure and ground state.", "r²SCAN+U can choose the wrong magnetic order, or give one to a crystal that really has none."], "caution": "The crystal's structure or ground state is in some doubt; see the notes after the results.", "structure": {"cell": {"a": 11.165, "b": 7.094, "c": 6.591, "beta": 124.68}, "sites": [["Ag", "4e", 0.25, 0.25, 0], ["Ag", "4f", 0.25, 0.25, 0.5], ["Fe", "2a", 0, 0, 0], ["F", "4i", 0.2145, 0, 0.2093], ["F", "4i", 0.2551, 0, 0.709], ["F", "8j", 0.0032, 0.1937, 0.7973]], "relaxed_in": "r²SCAN+U (U = 2.5 eV on Fe)", "starting_structure": "a calculated one from the Alexandria database"}, "values": {"plasma_frequency_eV": 0.96, "rms_fermi_velocity_1e5_m_per_s": 1.79, "resistivity_times_mean_free_path_1e-16_ohm_m2": 101, "lowest_plasma_frequency_eV": 0.84, "highest_plasma_frequency_eV": 1.03, "resistivity_times_mean_free_path_along_best_axis_1e-16_ohm_m2": 87.3, "resistivity_times_mean_free_path_along_worst_axis_1e-16_ohm_m2": 126, "spin_polarisation_of_current_percent": 99}, "ground_state": {"method": "r²SCAN+U", "program": "dft", "energy_above_hull_meV_per_atom": 81, "magnetic_order": "ferromagnetic", "kind_of_order_is_decided_in_this_method": false}, "notes_on_the_results": {"notes": ["The plasma frequency is 1.03 eV at 9° from the normal to the bc plane, 0.99 along b and 0.84 at 9° from c, with a root mean square of 0.96.", "The resistivity times λ is 87.3 × 10⁻¹⁶ Ω m² at 6° from the normal to the bc plane, 98.1 along b and 126 at 6° from c, with a harmonic mean of 101.", "The mean plasma frequency is 0.96 eV for the majority spin and 0.05 eV for the minority spin, which add in squares. In these sums the two spins have 0.18 and 0.00 states per eV and atom. With one relaxation time, the current's spin polarisation is 99%, in favour of the majority spin.", "The remaining notes are on the crystal's structure and ground state.", "The magnetic order is undecided, since the lowest states are too close to rank with confidence.", "The ground state's Fermi level lies about 0.5 eV below a gap of about 1.3 eV, with 1 hole between them for every 13 atoms.", "The crystal comes out as a metal with its U, which suits insulators: a U favours moments, and an order of charges or orbitals that would open a gap can be missed."]}, "run_times": {"this_property": ["r²SCAN+U single point with band energies, 6 runs (13 atoms, 480 k-points, spin-polarised): from 28 s (bands at 100 k-points) to 59 s (bands at 320 k-points) on 16 vCPUs (AMD EPYC), summing to 4.6 min.", "BoltzTraP2, band interpolation and Boltzmann transport, 3 runs (13 atoms, 8 bands): from 4 s (100 irreducible k-points) to 6 s (744 irreducible k-points) on 4 vCPUs (AMD EPYC), summing to 14 s.", "Together these used 75 vCPU-minutes."]}}